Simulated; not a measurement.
{"formula": "Cs4Mg3H10", "space_group": "Cmce", "property": "Seebeck coefficient against doping and temperature", "of": {"carriers": "holes"}, "method": {"name": "Boltzmann equation at a constant relaxation time, on r²SCAN's bands with spin–orbit coupling", "program": "The DFT code and BoltzTraP2 26.3.1", "known_error": "In our only tests with gaps over 1 eV in r²SCAN, on three oxides and TiCoSb, whose gaps reach 2.2 eV, it fell short of all 14 measured coefficients, typically by a third. Our checks add no k-points between the lines that a note describes, so a value can occasionally be off by several times what they show, above all where many bands cross near an edge, as in a supercell."}, "notes": ["Each mass is that of one parabolic band with as many holes and the same conductivity or Seebeck coefficient.", "The values without an axis are for grains of all orientations side by side.", "While one sign of carrier conducts, the coefficient depends on how the relaxation time changes with energy, and not on its length. The second set of values has scattering in proportion to the density of states, which in doped crystals missed measurements by more, nearly always falling short, and sometimes had the wrong sign.", "The highest power factor is sought among the dopings of 10¹⁷ to 10²¹ per cm³ that give the coefficient the carriers' own sign, and leave the Fermi level within 0.5 eV of the gap.", "Doping only moves the Fermi level in the static crystal's bands, which is crude at 10²¹ per cm³. Phonon drag and polarons are left out, and whether the crystal can be so doped or so heated isn't calculated.", "The remaining notes are on the crystal's structure and ground state.", "The measured crystal that matches it was made under high pressure, and may be only metastable at normal pressure.", "The gap in r²SCAN is typically 20 to 30% too narrow, by our tests."], "structure": {"cell": {"a": 6.236, "b": 14.729, "c": 13.708}, "sites": [["Cs", "8f", 0, 0.0464, 0.3609], ["Cs", "8f", 0, 0.2459, 0.1056], ["Mg", "4a", 0, 0, 0], ["Mg", "8f", 0, 0.1168, 0.8441], ["H", "8e", 0.25, 0.3918, 0.25], ["H", "8f", 0, 0.0235, 0.1416], ["H", "8f", 0, 0.2553, 0.3535], ["H", "16g", 0.2056, 0.0945, 0.9603]], "relaxed_in": "r²SCAN", "starting_structure": "a measured one, of the deuterated compound, from the Crystallography Open Database"}, "values": {"net_doping_per_cm3": [1e+18, 1e+19, 1e+20, 1e+21], "seebeck_coefficient_microvolt_per_K": {"300 K": [653, 455, 262, 102], "600 K": [738, 540, 342, 153], "900 K": [776, 578, 380, 184]}, "seebeck_coefficient_with_scattering_by_density_of_states_microvolt_per_K": {"300 K": [596, 398, 203, 51], "600 K": [685, 487, 291, 115], "900 K": [742, 544, 347, 162]}, "seebeck_coefficient_by_axis_microvolt_per_K": {"a": {"300 K": [686, 488, 292, 107], "600 K": [745, 546, 348, 148], "900 K": [774, 575, 377, 177]}, "b": {"300 K": [624, 425, 230, 70], "600 K": [707, 509, 312, 128], "900 K": [755, 556, 359, 168]}, "c": {"300 K": [676, 479, 286, 123], "600 K": [760, 562, 364, 170], "900 K": [792, 594, 395, null]}}, "conductivity_over_relaxation_time_1e18_per_ohm_m_s": {"300 K": [0.013, 0.13, 1.3, 11], "600 K": [0.01, 0.1, 1.0, 9.0], "900 K": [0.0084, 0.084, 0.83, 7.5]}, "conductivity_over_relaxation_time_by_axis_1e18_per_ohm_m_s": {"a": {"300 K": [0.0066, 0.067, 0.69, 7.4], "600 K": [0.0062, 0.062, 0.61, 5.6], "900 K": [0.005, 0.05, 0.5, 4.5]}, "b": {"300 K": [0.018, 0.18, 1.7, 11], "600 K": [0.011, 0.11, 1.1, 8.2], "900 K": [0.008, 0.079, 0.78, 6.5]}, "c": {"300 K": [0.014, 0.14, 1.4, 15], "600 K": [0.014, 0.14, 1.4, 13], "900 K": [0.012, 0.12, 1.2, null]}}, "fermi_level_below_the_valence_band_top_eV": {"300 K": [-0.13, -0.07, -0.01, 0.08], "600 K": [-0.33, -0.21, -0.09, 0.05], "900 K": [-0.54, -0.36, -0.18, 0.01]}, "conductivity_mass_in_electron_masses": {"300 K": [2.2, 2.2, 2.2, 2.5], "600 K": [2.7, 2.7, 2.8, 3.1], "900 K": [3.4, 3.4, 3.4, 3.8]}, "seebeck_mass_in_electron_masses": {"300 K": [3.5, 3.5, 3.5, 3.7], "600 K": [3.3, 3.3, 3.3, 3.1], "900 K": [3.0, 3.0, 3.0, 2.8]}, "highest_power_factor_over_relaxation_time_1e10_W_per_m_K2_s": {"300 K": 12, "600 K": 21, "900 K": 25}, "doping_at_that_power_factor_per_cm3": {"300 K": 6e+20, "600 K": 7e+20, "900 K": 1e+21}, "seebeck_coefficient_at_that_power_factor_microvolt_per_K": {"300 K": 137, "600 K": 177, "900 K": 188}, "gap_of_these_bands_eV": 3.76}, "ground_state": {"method": "r²SCAN", "program": "dft", "energy_above_hull_meV_per_atom": 0, "magnetic_order": "none"}, "notes_on_the_results": {"notes": ["The bands have a gap of 3.76 eV, against a gap of 3.76 eV without spin–orbit coupling.", "The sums count the calculated bands' states within 1.2 eV of the band edges, with BoltzTraP2's limit on the Fermi function's argument (fd._FD_XMAX) set to 60. For the second set, our script finds the mean squared velocity at each energy in bins of 0.005 meV, on up to eight randomly shifted k-meshes.", "BoltzTraP2 interpolated the bands from 594 k-points that symmetry leaves distinct, and misses further points near the edges by about 1 meV. The crystal's lattice planes lie up to 13.7 Å apart, so each k-point near a band edge was put on a line of 16 across the zone, at right angles to those planes. As a check, the sums were repeated with lines of half as many, and with a Fourier series that is smoother from one line to the next, each time with other random shifts. That changes the given tables of Seebeck coefficients and conductivities by 5% or less, with a coefficient's size taken as at least 86 μV/K and at most 500. Any that it changes by over 5%, or doesn't give, is null, as is an axis's coefficient wherever its conductivity is. So is any mass or power factor that rests on one, or itself changes by over 10%, or whose best doping isn't settled."]}, "run_times": {"this_property": ["r²SCAN+SOC single point with band energies, 3 runs (34 atoms, 16 k-points): from 26 s (bands at 23 k-points) to 93 s (bands at 119 k-points) on 16 vCPUs (AMD EPYC), summing to 2.6 min.", "r²SCAN+SOC single point with band energies, 2 runs (34 atoms, 16 k-points): 3.5 min (bands at 227 k-points) and 4.2 min (bands at 226 k-points) on 16 vCPUs (Intel Xeon).", "BoltzTraP2, band interpolation and Boltzmann transport, 3 runs (34 atoms, 18 bands): from 14 s (320 irreducible k-points) to 16 s (594 irreducible k-points) on 4 vCPUs (AMD EPYC), summing to 45 s.", "Together these used 2.8 vCPU-hours."]}}